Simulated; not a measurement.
{"formula": "Sm3CoGaS7", "space_group": "P6_3", "property": "orbital make-up of the electronic states", "method": {"name": "r²SCAN, with Löwdin's projections of the states", "program": "our DFT code", "known_error": "In our tests on 61 crystals, our DFT code and VASP agreed within 0.05 eV on a centre and 1 point on a share nine times in ten, but another choice of orbitals often changes a share by 10 to 60% of itself, and typically moves a centre by 0.1 eV, or by 0.3 for an early metal's d and 0.7 for a metal's p."}, "notes": ["Our DFT code projects the states on free atoms' orbitals, made orthogonal by Löwdin's method, and our own script averages over energy, so counts and shares are approximate.", "A shell's centre is the mean energy of the middle 80% of its filled states, over all its element's atoms, and its marks are the means around their 10% and 90% points. Its count includes its share of the bonds, so a formally empty shell has one too.", "Energies are from the valence-band top, and states are counted down to −12 eV, or −17 for Sm 5d, Ga 4s, Ga 4p and S 3p. A shell may have gaps between its marks, so its centre is a mean and needn't be a level. Weight in a distant band can pull a mark far out, and the centre too.", "The shares of the highest filled and the lowest empty state are means over any states that are degenerate with them. Those within 0.3 eV can differ, since a flatter band nearby can outweigh that state.", "The rest of the states lies in shells that aren't named, such as most elements' outer s, or in no orbital, as between the atoms. Most metals' empty p shells aren't projected on, so their neighbours' counts and shares take in part of that weight.", "The d shell of Sm is wide enough to take in part of the neighbours' states, so its weight in the filled states can be too high.", "The remaining notes are on the crystal's structure and ground state.", "Sm is calculated as trivalent, with its 4f electrons held in the core, so their moment and levels are left out. Its PAW file is pslibrary's, regenerated with an added f projector that was set by agreement with VASP.", "Sm's empty 4f level may really lie below the conduction band, and narrow the gap.", "r²SCAN can choose the wrong magnetic order, or give one to a crystal that really has none."], "caution": "The crystal's structure or ground state is in some doubt; see the notes after the results.", "structure": {"cell": {"a": 9.769, "c": 6.184}, "sites": [["Sm", "6c", 0.1559, 0.3766, 0], ["Co", "2a", 0, 0, 0.1802], ["Ga", "2b", "1/3", "2/3", 0.5755], ["S", "2b", "1/3", "2/3", 0.2127], ["S", "6c", 0.0902, 0.5679, 0.7269], ["S", "6c", 0.0996, 0.2324, 0.4142]], "relaxed_in": "r²SCAN", "starting_structure": "a calculated one from the Materials Project"}, "values": {"filled_shells": {"Sm 5d": {"electrons_per_atom": 1.8, "centre_eV": null, "lower_mark_eV": null, "upper_mark_eV": -1.3}, "Co 3d": {"electrons_per_atom": 7.4, "centre_eV": -2.44, "lower_mark_eV": -4.4, "upper_mark_eV": -0.4}, "Ga 4s": {"electrons_per_atom": 0.9, "centre_eV": -7.96, "lower_mark_eV": -13.2, "upper_mark_eV": -4.5}, "Ga 4p": {"electrons_per_atom": 1.7, "centre_eV": null, "lower_mark_eV": null, "upper_mark_eV": -2.0}, "S 3p": {"electrons_per_atom": 4.7, "centre_eV": -2.5, "lower_mark_eV": -4.6, "upper_mark_eV": -0.9}}, "shares_within_0.3_eV_of_the_valence_band_top_percent": {"S 3p": 59, "Co 3d": 34, "Sm 5d": 4, "the rest": 3}, "shares_within_0.3_eV_of_the_conduction_band_bottom_percent": {"Co 3d": 80, "S 3p": 12, "Sm 5d": 5, "the rest": 3}, "shares_of_the_highest_filled_state_percent": {"S 3p": 67, "Co 3d": 24, "Sm 5d": 6, "the rest": 3}, "shares_of_the_lowest_empty_state_percent": {"Co 3d": 81, "S 3p": 11, "Sm 5d": 4, "the rest": 4}}, "ground_state": {"method": "r²SCAN", "program": "our DFT code", "energy_above_hull_meV_per_atom": 16, "magnetic_order_without_4f_moments": "antiferromagnetic", "kind_of_order_is_decided_in_this_method": false}, "notes_on_the_results": {"notes": ["Part of Sm 5d lies far down, among the s bands, which pull its lower mark down to −11.8 eV, and can pull its centre too, which comes out at −3.74 eV, so neither is given as a value.", "Part of Ga 4p lies far down, among the s bands, which pull its lower mark down to −12.3 eV, and can pull its centre too, which comes out at −6.43 eV, so neither is given as a value.", "The remaining notes are on the crystal's structure and ground state.", "In its magnetic order, a distortion shifts atoms by up to 0.02 Å, which is averaged out in the structure that is given.", "Without a U, the gap in r²SCAN of a compound with moments on an open d shell can be several times too narrow."]}, "run_times": {"this_property": ["Our DFT code, r²SCAN single point with density of states, with its SCF unconverged (48 atoms, 45 k-points, 216-point k-mesh for the density of states, spin-polarised): 21 min on 16 vCPUs (AMD EPYC).", "Our DFT code, r²SCAN single point with density of states (48 atoms, 45 k-points, 216-point k-mesh for the density of states, spin-polarised): 24 min on 32 vCPUs (AMD EPYC).", "Together these used 18 vCPU-hours."]}}